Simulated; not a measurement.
{"what": "Modifying a surface, as before an etch: added F, on bare W(110)", "coverage": "24 F atoms in the cell, which is 28.3 per nm², or 2 for each (1×1) cell of the unreconstructed face", "series": "The coverage changes, through 1, 3, 4, 6, 9, 12, 18 and 24 in the cell.", "method": "Plane-wave PAW DFT in our DFT code, with a smooth cutoff centred on 570 eV, a shifted 4×4 mesh, a dipole correction, and Gaussian smearing of 0.2 eV, extrapolated to zero. Slabs and gases were relaxed in r²SCAN+rVV10. RPBE and rev-vdW-DF2 are single points on the r²SCAN+rVV10 structures and lattice, and of those only rev-vdW-DF2 has dispersion. The cell keeps the untreated lattice, so a modified layer can be strained. Energies have no zero-point, thermal or spin–orbit terms, and none is a barrier. Each slab's energy had a search for lower electronic states, spin-polarised ones included. Each gas is the lowest of a few shapes, in each functional's own lowest spin, which needn't be the measured ground state.", "starting_surface": "W₆₀, over 84.8 Å². The slab was cut from the bulk crystal, with 5 atomic layers. The lowest 2 are held at the bulk's places.", "search": "Basin hopping with short anneals, on the learned potentials PET-MAD-XS and PET-MAD-S (1.6), which have no spin, tried 18,652 structures, with the added atoms on the surface, in its bonds and beneath it. From the lowest, 400 more were tried on another learned potential. In at least one round the lowest there didn't count, as part of its layer had come off or stood too high. The lowest structures on like materials, at a neighbouring coverage (after a further search) and with other added elements were also tried here, first on a learned potential. The surface's own atoms could move, but none was added or lost. A structure didn't count if a molecule had come off, if two like added atoms had bonded, if one lay among the held atoms, or if it stood over 6 Å above the starting top. DFT calculated 18 of them and relaxed 3, with PET-MAD-S choosing the optimiser's steps. DFT ranked them without spin, apart from the few that had a search for lower states, and then tried 15 of the others again with spin. The lowest in this cell needn't be the real surface's form, nor one that it can reach.", "known_errors": "This kind's check against measurements passed for structures, and missed for energies and levels. In r²SCAN+rVV10, 25 bond lengths of adatoms on metals, Si and Ge were off by a mean 1.3% (0.03 Å), and the commonest site was right in all 30 layers, though for I on Ni(100) the lowest structure was a rebuilt one, and not the measured overlayer. It overbound H, O, Cl and I on metals by a mean 12% of the bond to the free atom (0.41 eV in 14 cases, against a mark of 8%), and by 28% in the four with a halogen. On those 14, rev-vdW-DF2 erred by 12% and RPBE by 5%. They take the lowest calculated coverage, which can be below the measured one. In r²SCAN+rVV10, eight changes of a work function, ionisation energy or electron affinity were off by a mean 38% (0.51 eV, against a mark of 25%), and 11 of 12 measured signs were right. The largest error was 87% (2.6 eV), for O on diamond, where the search found a rebuilt layer that the real surface needn't have. Against nine measured enthalpies of reactions among main-group gases, the bare electronic energies were off by a mean 2% (0.16 eV) in r²SCAN+rVV10, 8% in RPBE, 5% in rev-vdW-DF2 and 2% in HSE06. Against four of tungsten's fluorides, which also lack spin–orbit coupling, r²SCAN+rVV10 overbound by a mean 7% (0.9 eV). Removal energies haven't been checked against measurements, and aren't etch rates. They can jump by several eV between coverages, with how well the hole heals. Of about 1,600 whose remaining atoms another calculation also reached, a fifth were over 10% lower with the rest in its lowest known form. RPBE's removal energies can be far below the others'. In one test each on Si, TiN and HfO₂, relaxing the slabs in RPBE at its own volume raised them by 1, 5 and 19% (up to 0.65 eV), which closed under a fifth of that difference. A second search, twice as hard and from another seed, ended over 0.05 eV a cell above or below the first in 3 of 78 plain overlayers, and in 33 of 76 rebuilt layers. Those 33 differed by a median 3% of the mean reaction energy (0.04 eV), and four by over 10%. On the same structures and one k-point, VASP differed from our DFT code by a mean 0.7% in both 173 reaction energies (0.01 eV) and 100 removal energies (0.03 eV). Lower structures can still have been missed. A rebuilt layer's shift of levels depends on the structure that its search ended in, which all the methods share. In 76 such layers a second search moved it by a mean 22% (0.24 eV) in r²SCAN+rVV10, and by up to 2 eV, with a change of sign. It moved 78 plain overlayers' shifts by a mean 4%, and seven of those by 0.05 to 0.5 eV.", "lowest_structure_in_r²SCAN+rVV10": "Back bonds broken in the cell: 12. Added atoms that lie beneath a neighbour: 2. Atoms other than H, N, O, S and halogens that lie over 1.2 Å from the starting places that they best match: 2 W (up to 4.9 Å; 2 lifted by over 1.5 Å, and at most 4.1).", "reaction_energies_eV (negative is downhill)": [{"reaction": "1/2 F₂(g) → F(surface)", "mean_from_the_starting_surface": {"r²SCAN+rVV10": -3.75, "RPBE": -3.2, "rev-vdW-DF2": -3.51}, "methods_on_its_sign": "they agree", "mean_from_18_to_24_in_the_cell": {"r²SCAN+rVV10": -3.35, "RPBE": -2.96, "rev-vdW-DF2": -3.17}}, {"reaction": "F(g) → F(surface)", "mean_from_the_starting_surface": {"r²SCAN+rVV10": -4.62, "RPBE": -4.18, "rev-vdW-DF2": -4.69}, "methods_on_its_sign": "they agree"}, {"reaction": "HF(g) → F(surface) + 1/2 H₂(g)", "mean_from_the_starting_surface": {"r²SCAN+rVV10": -0.94, "RPBE": -0.5, "rev-vdW-DF2": -0.8}, "methods_on_its_sign": "they agree"}], "taking_off_an_atom": {"about": "The energy to take one atom of the surface into the gas, alone or with ligands from within 5 Å. PET-MAD-S ranked up to 12 unlike atoms that have enough within that reach, mostly with only their own and the nearest others, and DFT relaxed what the easiest of those left behind. That had no further search, so each value is an upper bound on its reaction's energy in this cell. A lone atom was taken from a modified site. Bonds and moves are net changes, since a like atom can drop into the hole. Only these products were tried.", "from_this_surface": [{"leaves_as": "WF₅(g)", "its_unpaired_electrons_in_r²SCAN+rVV10": 1, "energy_eV": {"r²SCAN+rVV10": 2.06, "RPBE": 0.93, "rev-vdW-DF2": 1.89}, "methods_on_the_sign": "they agree", "bonds_cut": {"W–F": 1}, "its_ligands": "It had 5 of its 5 ligands already.", "atoms_tried": 5, "largest_move_of_the_rest_Å": 0.46}, {"leaves_as": "WF₄(g)", "its_unpaired_electrons_in_r²SCAN+rVV10": 0, "energy_eV": {"r²SCAN+rVV10": 4.41, "RPBE": 1.16, "rev-vdW-DF2": 3.57}, "methods_on_the_sign": "they agree", "bonds_cut": {"W–F": 9, "W–W": 5}, "net_bonds_gained_by_the_rest": {"W–F": 1}, "its_ligands": "It had 3 of its 4 ligands, but by the net change it left 2 of those behind, and took 3 from other atoms.", "atoms_tried": 4, "largest_move_of_the_rest_Å": 1.6}, {"leaves_as": "WF₆(g)", "its_unpaired_electrons_in_r²SCAN+rVV10": 0, "energy_eV": {"r²SCAN+rVV10": 0.48, "RPBE": -1.15, "rev-vdW-DF2": 0.1}, "methods_on_the_sign": "they disagree, though the two with dispersion agree", "bonds_cut": {"W–F": 3}, "its_ligands": "It had 6 of its 6 ligands, but by the net change it left 1 of those behind, and took 1 from other atoms.", "atoms_tried": 4, "largest_move_of_the_rest_Å": 1.17}], "from_the_starting_surface": [{"leaves_as": "W(g)", "its_unpaired_electrons_in_r²SCAN+rVV10": 6, "energy_eV": {"r²SCAN+rVV10": 10.45, "RPBE": 9.5, "rev-vdW-DF2": 10.59}, "methods_on_the_sign": "they agree", "bonds_cut": {"W–W": 6}, "atoms_tried": 1, "largest_move_of_the_rest_Å": 0.06}]}, "the_modified_layer": {"about": "All in r²SCAN+rVV10, as means over each group. For the surface's own atoms, two numbers are the values before and after the modification. Bonds are judged by distance. A back bond joins two of the starting surface's atoms, other than H and terminal groups, and counts as broken once it's 25% longer or another atom has gone into it. ICOHP (more negative for a stronger covalent bond, and not a bond energy) and the bond order ICOBI come from our DFT code's own, still provisional projection, and compare only between bonds of the same elements. Bader's charges are left out where their basins are in doubt. Löwdin's depend on the projection, and show only trends.", "added_atoms": [{"atoms": "10 F, bonded to 2 W", "height_over_those_Å": 1.33, "Bader_charge_e": -0.68, "Löwdin_charge_e": -0.44, "F–W": {"length_Å": 2.077, "range_Å": [2.0, 2.16], "ICOHP_eV": -3.17, "ICOBI": 0.33}}, {"atoms": "10 F, bonded to 1 W", "height_over_those_Å": 0.32, "Bader_charge_e": -0.58, "Löwdin_charge_e": -0.35, "F–W": {"length_Å": 1.835, "ICOHP_eV": -7.0, "ICOBI": 0.84}}, {"atoms": "2 F, bonded to 3 W", "height_over_those_Å": 1.42, "Bader_charge_e": -0.7, "Löwdin_charge_e": -0.46, "F–W": {"length_Å": 2.227, "range_Å": [2.17, 2.32], "ICOHP_eV": -2.01, "ICOBI": 0.21}}, {"atoms": "2 F, bonded to 2 W, with at least one of those over 0.6 Å above it", "height_over_those_Å": 0.19, "Bader_charge_e": -0.68, "Löwdin_charge_e": -0.42, "F–W": {"length_Å": 2.102, "range_Å": [1.92, 2.29], "ICOHP_eV": -3.56, "ICOBI": 0.37}}], "lowest_and_highest_added_atom_over_the_starting_top_Å": [0.89, 5.89], "mean_distance_to_the_nearest_like_added_atom_Å": {"F": 2.48}, "the_surface's_atoms": [{"atoms": "2 W, bonded to 2 F of the added atoms", "rise_Å": -0.06, "Bader_charge_e": [-0.07, 0.63], "change_of_Löwdin_charge_e": 0.44, "back_bonds_an_atom": {"before": 6.0, "kept": 5.0, "broken": 1.0}, "kept_back_bonds": {"to": "W", "length_Å": [2.713, 2.755], "ICOHP_eV": [-2.6, -2.52], "ICOBI": [0.624, 0.605]}}, {"atoms": "8 W, bonded to 3 F of the added atoms", "rise_Å": 0.02, "Bader_charge_e": [-0.07, 0.81], "change_of_Löwdin_charge_e": 0.59, "back_bonds_an_atom": {"before": 6.0, "kept": 5.2, "broken": 0.8}, "kept_back_bonds": {"to": "W", "length_Å": [2.715, 2.732], "ICOHP_eV": [-2.6, -2.43], "ICOBI": [0.623, 0.592]}}, {"atoms": "2 lifted W, bonded to 6 F of the added atoms", "rise_Å": 4.09, "Bader_charge_e": [-0.07, 3.43], "change_of_Löwdin_charge_e": 2.25, "size_of_the_Hirshfeld_moment_μB": [0, 0.09], "back_bonds_an_atom": {"before": 6.0, "kept": 0.0, "broken": 6.0}}], "broken_back_bonds_in_the_cell": 12}, "levels_eV": {"work_function_before_and_after": {"r²SCAN+rVV10": [4.93, 5.58], "RPBE": [4.64, 5.28], "rev-vdW-DF2": [5.0, 5.64]}, "its_change": {"r²SCAN+rVV10": 0.65, "RPBE": 0.63, "rev-vdW-DF2": 0.65}}, "other_structures": {"others_that_r²SCAN+rVV10_relaxed_to_within_0.01_to_0.2_eV_a_cell": 0, "some_with_other_sites_or_bonds (which needn't be the next lowest)": [{"r²SCAN+rVV10_energy_above_this_one_eV_a_cell": 0.49, "added_atoms": "11 F bonded to 2 W; 10 F bonded to 1 W; 2 F bonded to 2 W, with at least one of those over 0.6 Å above it; 1 F bonded to 3 W. Broken bonds of the surface's own: 12."}]}, "structure": {"about": "Relaxed in r²SCAN+rVV10, in Cartesian Å, and without its 36 deepest atoms.", "cell": [[10.485, 0.0, 0.0], [-3.813, 8.088, 0.0], [0.0, 0.0, 28.0]], "added": ["F 9.28 1.62 16.76", "F 4.04 1.62 16.76", "F 5.16 3.45 15.23", "F -0.08 3.45 15.23", "F 2.65 2.92 14.95", "F 7.90 2.92 14.95", "F 0.52 0.94 14.90", "F 5.76 0.94 14.90", "F 8.49 0.39 14.59", "F 3.25 0.39 14.59", "F 4.35 2.21 13.08", "F -0.89 2.21 13.08", "F 7.05 1.94 12.54", "F 1.81 1.94 12.54", "F 5.89 4.04 12.53", "F 0.65 4.04 12.53", "F -2.56 7.38 12.34", "F 2.69 7.38 12.34", "F -2.15 4.69 12.32", "F 3.09 4.69 12.32", "F 0.49 6.24 11.87", "F 5.73 6.24 11.87", "F 8.69 0.38 11.77", "F 3.45 0.38 11.77"], "others": ["W 9.44 1.91 14.96", "W 4.19 1.91 14.96", "W 7.03 3.30 11.00", "W 1.78 3.30 11.00", "W 4.76 4.72 10.91", "W -0.49 4.72 10.91", "W 1.52 0.69 10.87", "W 6.76 0.69 10.87", "W 9.58 1.90 10.81", "W 4.34 1.90 10.81", "W 7.61 6.06 10.81", "W 2.36 6.06 10.81", "W 3.81 6.72 8.74", "W -1.44 6.72 8.74", "W 8.58 4.03 8.72", "W 3.34 4.03 8.72", "W 6.18 5.39 8.71", "W 0.94 5.39 8.71", "W 0.00 0.01 8.70", "W 5.24 0.01 8.70", "W 5.72 2.70 8.70", "W 0.48 2.70 8.70", "W 8.12 1.35 8.69", "W 2.87 1.35 8.69"]}, "run_times": ["r²SCAN+rVV10 relaxation of the starting surface in our DFT code, with other functionals' single points (60 atoms): 1,754 s on 16 vCPUs (AMD EPYC).", "r²SCAN+rVV10 relaxations of a gas in our DFT code, with other functionals' single points, 8 runs (1 to 7 atoms): 29 to 1,851 s each on 8 vCPUs (AMD EPYC).", "relaxations with the treatment undone, on the learned potential PET-MAD-S (1.6): 15 s on 32 vCPUs (Intel Xeon).", "r²SCAN+rVV10 relaxations of the surfaces that products leave behind, in our DFT code, with other functionals' single points, 2 runs (59 to 79 atoms): 633 to 6,086 s each on 32 vCPUs (AMD EPYC, Intel Xeon).", "basin hopping on the learned potentials PET-MAD-XS and PET-MAD-S (1.6), 3 runs (84 atoms): 2,139 to 2,601 s each on 16 vCPUs (AMD EPYC, Intel Xeon).", "random changes to structures, with no calculation, 2 runs: 8 to 10 s each on 4 vCPUs (AMD EPYC).", "relaxations with a learned potential, and not DFT, 4 runs (84 atoms): 1 to 54 s each on one shared H100.", "r²SCAN+rVV10 relaxations of a coverage's candidates in our DFT code, with other functionals' single points, 2 runs (84 atoms): 4,597 to 7,316 s each on 32 vCPUs (AMD EPYC, Intel Xeon).", "a look for atoms to remove, on the learned potential PET-MAD-S (1.6): 48 s on 32 vCPUs (AMD EPYC 9755)."]}